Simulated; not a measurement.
{"formula": "Zr3RuIr2Ga3", "space_group": "P-62m", "property": "optical response and colour of a metal", "method": {"name": "r²SCAN", "program": "dft", "known_error": "In our tests on 21 metals, its reflectance near 633 nm missed the measured one by 4 percentage points in the median, but by 19 to 28 in copper, TiN and AuAl₂, and in an earlier test by 38 in VN."}, "notes": ["The spectrum is that of independent particles, without local fields or spin–orbit coupling. The free electrons' damping isn't calculated, but taken as 0.1 eV. The transitions between bands are smeared by 0.1 eV, and their lifetimes, which would smooth peaks and dips, are left out.", "A reflectance is a flat surface's at normal incidence, and the colour is that of its mirror reflection in daylight. They and ε are means over polarisations. The film is free-standing and has that mean ε, and the sunlight is AM1.5G. The sphere is far smaller than the wavelength, and a value for a range is a mean over photon energy. The dip is the lowest clear local minimum from 390 to 750 nm, and its place is only rough.", "The lowest plasmon is taken as the first energy at which ε₁ rises through zero with an ε₂ under 2, or under 5 if that zero is sharp. The strongest peak of energy loss can lie far higher. Over 8 eV ε₁ often grazes zero, so the plasmon can be many eV wide, and another zero could have counted. Its energy hasn't been tested against measurement."], "values": {"unscreened_plasma_energy_of_free_electrons_eV": 2.58, "least_unscreened_plasma_energy_over_polarisations_eV": 2.15, "polarisation_of_plasmon_and_onset": "across c", "lowest_plasmon_eV": 17.76, "interband_onset_eV": null, "reflectance_percent": {"450 nm": 50, "550 nm": 49, "633 nm": 44, "650 nm": 43}, "permittivity_at_633_nm": {"ε1": 17, "ε2": 13}, "dip_in_reflectance": {"wavelength_nm": 700, "reflectance_percent": 39}, "interband_ε2": {"0.5 eV": 69, "0.75 eV": 52, "1 eV": 29, "1.25 eV": 19, "1.5 eV": 14, "2 eV": 15, "3 eV": 25, "5 eV": 15}, "colour_CIELAB": {"L*": 75, "a*": -4, "b*": -2, "C*": 4}, "sunlight_absorbed_by_an_opaque_piece_percent": 49, "daylight_through_a_10_nm_film_percent": 20, "width_of_hyperbolic_range_eV": 0.0, "absorption_of_a_small_sphere_in_water_um2_per_um3": {"400 to 700 nm": 8.0, "700 to 1350 nm": 6.2}, "mean_interband_ε2_from_800_to_2500_nm": 34}, "structure": {"cell": {"a": 7.359, "c": 3.242}, "sites": [["Zr", "3f", 0.3873, 0, 0], ["Ru", "1a", 0, 0, 0], ["Ir", "2d", "1/3", "2/3", 0.5], ["Ga", "3g", 0.7239, 0, 0.5]], "relaxed_in": "r²SCAN", "starting_structure": "a calculated one from the Open Quantum Materials Database"}, "ground_state": {"method": "r²SCAN", "program": "dft", "energy_above_hull_meV_per_atom": 0, "magnetic_order": "none"}, "notes_on_the_results": {"notes": ["The free electrons' plasma energy is 2.58 eV (2.8 across c and 2.2 along c). The plasmon is given for light polarised across c, where the crystal conducts best. That polarisation's ε₁ first rises through zero at 0.28 eV, but with an ε₂ of 89 that is too damped to count as a plasmon. The lowest zero that is sharp, or has little loss, is the plasmon at 17.76 eV.", "Up to 8 eV, the mean ε₂ of the transitions between bands has local peaks of 70 at 0.5 eV and 25 at 3.0 eV. For light polarised across c, the ε₂ of the transitions between bands is already over 1 at 0.3 eV, the lowest energy that is looked at, so no onset is given. A clear window, in which it stays under 1 just above the plasmon, is looked for only where the plasmon lies under 5 eV.", "Between 0.5 and 5 eV, a small sphere of it in water absorbs with its most prominent peak at 1.64 eV, where its cross-section for each volume is 7.7 μm² per μm³ and ε is 2.7 + 12i for the polarisation that absorbs most. By 5 eV that cross-section has risen further, to 35. The sphere's plasmon needs ε₁ near −3.5 and a small ε₂.", "From 0.76 eV to 1.40 eV, ε₁ is negative for one polarisation and positive for another, and that is the widest of several such stretches. But to count as hyperbolic it has to be larger in size than ε₂ in both, and no such range is 0.05 eV wide. Within that stretch it comes nearest at 1.23 eV, where ε is 4.0 + 19i across c and −4.2 + 21i along c."]}, "run_times": {"this_property": ["r²SCAN single point with independent-particle optics (9 atoms, 468 k-points, 139 bands, k·p interpolation between the k-points): 2.0 min on 4 vCPUs (AMD EPYC)."]}}